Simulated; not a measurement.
{"material": "amorphous Y₀.₈Pr₀.₂O₁.₅ on monolayer MoS₂", "family": "amorphous insulators on monolayer channels", "design": {"channel": "MoS2", "host": "Y", "guest": "Pr", "share": 0.2, "nitrogen": 0}, "what": "one periodic stack of amorphous Y₀.₈Pr₀.₂O₁.₅ and monolayer MoS₂, with two interfaces", "formula": "Mo12Pr9Y35H8O70S24", "method": "A stack is periodic, with one perfect trigonal prismatic sheet of 12 formula units between the two faces of a film of the insulator. The film was melted and quenched alone by the learned potential PET-MAD, with every mass set to 25 u, and four hydrogens on each face, which extra anions balance (two H₂O in an oxide). Restraints kept it within 21 Å, the anions apart, and each hydrogen on an anion near its face. That potential, with D3's dispersion, laid the sheet on the film and set the stack's height. Then r²SCAN+rVV10 relaxed its atoms for up to about eight steps at Γ, and r²SCAN at one other k-point lined up the sheet and the film's middle by the potentials at their atoms. The insulator's edges are medians over 6 cells of the glass alone, which PET-MAD quenched and r²SCAN relaxed. They are from PBE0 with 1/ε∞ of exact exchange, in one snapshot of PET-MAD's zero-point and 300 K vibrations. The sheet is cut from the 2H crystal, as r²SCAN+rVV10 relaxes that. Its edges are the free sheet's in HSE06, each moved as spin–orbit coupling moves r²SCAN's. The code is our DFT code, but for the crystal, the spin–orbit shifts and the glass's ε∞, which are VASP's.", "check_against_measurements": {"summary": "This method failed its check, against 20 barriers for holes by photoemission on MoS₂ and WS₂ of one or more layers. A change of insulator was 1.31 eV off (root mean square), where 0.5 was allowed and predicting no change gives 1.28. The values were 1.0 eV off, and the worst, one each of TiO₂ and ZnO, 2.5 eV. Three changes of channel on silica were 0.95 eV off, against 0.57. Six conduction edges by internal photoemission were from 0.4 eV too low to 1.4 eV too high. These figures are from before hydrogen was tethered to the anions in the melt. The channel's gap, which the barrier for electrons subtracts, is unchecked, as are the density, the permittivity and the bonds.", "properties": {}}, "known_limit": "Where our DFT code holds a lanthanide's 4f shell in the core, it uses pslibrary's PAW files with an added f projector. That projector was set by agreement with VASP, so a repeat in VASP isn't wholly independent.", "caveats": ["The barriers rest on the dipoles of the film's faces, which the potential and the assumed amount of hydrogen set, and the standard errors leave that out. The potential feels no long-range field, and nothing keeps a film unpolarised. So a stack's barriers are for the film's middle, between faces whose own can differ by 2 eV. An insulator that is grown on a sheet may meet it quite differently, and its screening of the sheet's gap isn't included.", "A stack has a gap if r²SCAN gives it over 0.3 eV at its one k-point. The others are averaged in, and the mean is unsound if they are the majority.", "The learned potential treated Pr as La. DFT has Pr with its 4f shell in the core, so the edges leave out any 4f levels.", "By our own rule, a cell is partly crystallised if its cations' strongest Bragg peak is over half a perfect crystal's. Glassy ones have 0.15 to 0.4 of it, and some lie between.", "The hybrid's gaps of these glasses can miss those of real films by about 2 eV either way. Silica's is 9.9 eV against a measured 8.9 (Afanas'ev and Stesmans, 2000).", "The quick quench leaves defects in some films, such as molecules of water, or silicon with under four anions."], "this_stack": {"electron_barrier_ev": 3.875, "hole_barrier_ev": -0.532, "r2scan_gap_at_one_k_point_ev": 0.611}, "mean_of_all_stacks": {"electron_barrier_ev": 3.466, "hole_barrier_ev": -0.124, "percent_with_a_gap": 100.0}, "partly_crystallised": false, "strongest_bragg_peak_of_the_cations": 0.487, "closest_pair_across_without_hydrogen": {"atoms": "S–O", "angstrom": 2.91}, "hydrogens_on_no_anion": 0, "oxygens_with_two_or_more_hydrogens": 0, "quench_ps": 13.8, "structure_from_learned_potential": {"lattice_angstrom": [[11.0, 0.0, 0.0], [-5.5, 9.526, 0.0], [0.0, 0.0, 26.043]], "sites_fractional": [["Mo", 0.1846, 0.6842, 0.0547], ["S", 0.8526, 0.3518, 0.9926], ["S", 0.8488, 0.3508, 0.1125], ["Mo", 0.3503, 0.0173, 0.0531], ["S", 0.0216, 0.6872, 0.9949], ["S", 0.0151, 0.6831, 0.1137], ["Mo", 0.1842, 0.1856, 0.0537], ["S", 0.8501, 0.8506, 0.9948], ["S", 0.8488, 0.8519, 0.1142], ["Mo", 0.3499, 0.5173, 0.0541], ["S", 0.0174, 0.1868, 0.9945], ["S", 0.0169, 0.1854, 0.1133], ["Mo", 0.5162, 0.85, 0.0544], ["S", 0.184, 0.5184, 0.9945], ["S", 0.1828, 0.5164, 0.1139], ["Mo", 0.5152, 0.3505, 0.051], ["S", 0.1817, 0.0174, 0.9943], ["S", 0.1845, 0.0193, 0.1133], ["Mo", 0.6821, 0.6858, 0.0532], ["S", 0.3475, 0.3513, 0.9931], ["S", 0.3525, 0.351, 0.1132], ["Mo", 0.8495, 0.0179, 0.0538], ["S", 0.5144, 0.6841, 0.9944], ["S", 0.517, 0.6836, 0.1141], ["Mo", 0.6846, 0.1846, 0.0518], ["S", 0.3505, 0.8488, 0.9946], ["S", 0.3509, 0.8527, 0.1139], ["Mo", 0.8523, 0.518, 0.0523], ["S", 0.5161, 0.1825, 0.9919], ["S", 0.5202, 0.1887, 0.1103], ["Mo", 0.0166, 0.851, 0.0545], ["S", 0.6844, 0.5199, 0.9927], ["S", 0.6831, 0.5169, 0.1094], ["Mo", 0.0171, 0.3523, 0.0538], ["S", 0.6823, 0.0146, 0.9935], ["S", 0.6832, 0.0198, 0.1133], ["O", 0.2964, 0.9093, 0.7146], ["Pr", 0.256, 0.8073, 0.6255], ["Y", 0.1645, 0.423, 0.632], ["O", 0.4739, 0.3702, 0.5319], ["Y", 0.4742, 0.3779, 0.6189], ["Y", 0.4221, 0.5776, 0.8132], ["O", 0.2181, 0.3892, 0.8337], ["Y", 0.7945, 0.219, 0.7768], ["O", 0.8996, 0.9783, 0.4856], ["O", 0.2463, 0.9521, 0.4494], ["Y", 0.8019, 0.9582, 0.2943], ["O", 0.9111, 0.702, 0.449], ["O", 0.4347, 0.4152, 0.7683], ["O", 0.5995, 0.7102, 0.7554], ["O", 0.7098, 0.3939, 0.3167], ["Pr", 0.467, 0.9413, 0.2712], ["O", 0.5752, 0.9343, 0.452], ["Pr", 0.335, 0.481, 0.5003], ["O", 0.8963, 0.6783, 0.8868], ["Y", 0.176, 0.6215, 0.3007], ["Y", 0.8503, 0.0739, 0.6691], ["O", 0.0868, 0.4448, 0.3551], ["Y", 0.5202, 0.7066, 0.6068], ["Y", 0.688, 0.9015, 0.516], ["O", 0.9906, 0.1694, 0.3229], ["Pr", 0.506, 0.7528, 0.3853], ["O", 0.083, 0.8727, 0.635], ["O", 0.4152, 0.3675, 0.2974], ["O", 0.3362, 0.3182, 0.4141], ["O", 0.7671, 0.3651, 0.5994], ["Y", 0.8606, 0.7571, 0.3753], ["O", 0.9122, 0.2876, 0.7026], ["O", 0.4109, 0.1035, 0.3234], ["O", 0.7548, 0.8899, 0.609], ["O", 0.1095, 0.7469, 0.8043], ["O", 0.8374, 0.2353, 0.4012], ["O", 0.1622, 0.102, 0.5361], ["O", 0.0269, 0.1968, 0.6126], ["Y", 0.06, 0.8566, 0.7297], ["Y", 0.3623, 0.8577, 0.4917], ["O", 0.3405, 0.6767, 0.232], ["O", 0.5497, 0.0795, 0.7754], ["O", 0.7625, 0.9033, 0.3738], ["O", 0.0623, 0.5602, 0.6365], ["Y", 0.2191, 0.9307, 0.3643], ["O", 0.3561, 0.4928, 0.5897], ["O", 0.4002, 0.7614, 0.7957], ["O", 0.9055, 0.8056, 0.7944], ["O", 0.5968, 0.6922, 0.8674], ["O", 0.02, 0.7003, 0.3409], ["O", 0.9673, 0.0211, 0.888], ["O", 0.2801, 0.9418, 0.8848], ["Pr", 0.1955, 0.2344, 0.7609], ["Y", 0.1648, 0.0978, 0.6247], ["Y", 0.8843, 0.6047, 0.2692], ["O", 0.3757, 0.7002, 0.6643], ["O", 0.9493, 0.152, 0.8046], ["Y", 0.0676, 0.8946, 0.8572], ["Y", 0.043, 0.8634, 0.501], ["O", 0.6562, 0.4857, 0.2241], ["Y", 0.846, 0.752, 0.6261], ["O", 0.3939, 0.1328, 0.6225], ["O", 0.8722, 0.6756, 0.5539], ["Y", 0.6854, 0.1896, 0.4612], ["O", 0.0882, 0.2941, 0.4529], ["Y", 0.3367, 0.9144, 0.8044], ["Y", 0.3634, 0.1826, 0.4827], ["Y", 0.526, 0.2695, 0.2647], ["Y", 0.9233, 0.5544, 0.8247], ["O", 0.5761, 0.3016, 0.441], ["Y", 0.5391, 0.3824, 0.3735], ["Y", 0.0289, 0.2672, 0.872], ["O", 0.4745, 0.862, 0.5649], ["O", 0.6017, 0.3547, 0.6837], ["Y", 0.002, 0.19, 0.5293], ["Y", 0.6435, 0.5405, 0.7308], ["O", 0.0187, 0.0277, 0.6981], ["Pr", 0.0397, 0.4768, 0.4352], ["O", 0.158, 0.7543, 0.5372], ["Y", 0.9424, 0.0911, 0.4069], ["O", 0.7869, 0.4294, 0.7643], ["O", 0.0469, 0.9732, 0.38], ["O", 0.2755, 0.3008, 0.669], ["O", 0.7703, 0.1302, 0.5334], ["O", 0.9739, 0.4704, 0.2638], ["Y", 0.4799, 0.1327, 0.7028], ["Pr", 0.5121, 0.6007, 0.2602], ["O", 0.3373, 0.8152, 0.3447], ["O", 0.3082, 0.6458, 0.4521], ["Pr", 0.7707, 0.8912, 0.8119], ["Y", 0.865, 0.2943, 0.3172], ["Y", 0.6045, 0.1365, 0.5852], ["Y", 0.2213, 0.3417, 0.348], ["O", 0.8441, 0.4166, 0.4871], ["O", 0.6191, 0.5969, 0.6465], ["O", 0.5972, 0.0482, 0.6624], ["O", 0.3546, 0.5613, 0.3269], ["O", 0.632, 0.5954, 0.4014], ["O", 0.873, 0.6571, 0.6964], ["O", 0.576, 0.8129, 0.2934], ["Y", 0.5142, 0.8492, 0.7248], ["Y", 0.8478, 0.4407, 0.678], ["O", 0.4859, 0.0932, 0.5135], ["Y", 0.9635, 0.5229, 0.558], ["O", 0.4332, 0.0898, 0.2107], ["O", 0.7367, 0.9978, 0.7411], ["O", 0.1271, 0.7723, 0.2478], ["O", 0.104, 0.4273, 0.5459], ["O", 0.7905, 0.744, 0.2881], ["O", 0.7066, 0.0989, 0.2781], ["O", 0.5734, 0.6711, 0.5194], ["O", 0.9067, 0.3587, 0.8486], ["Pr", 0.6982, 0.5378, 0.489], ["O", 0.1972, 0.0352, 0.7906], ["H", 0.2952, 0.6583, 0.1991], ["H", 0.6628, 0.4902, 0.187], ["H", 0.1509, 0.7816, 0.2119], ["H", 0.348, 0.0601, 0.1916], ["H", 0.6177, 0.6642, 0.8995], ["H", 0.9379, 0.9897, 0.9228], ["H", 0.3397, 0.0003, 0.9117], ["H", 0.8684, 0.6454, 0.9213]]}, "structure_after_r2scan": {"lattice_angstrom": [[11.0, 0.0, 0.0], [-5.5, 9.526, 0.0], [0.0, 0.0, 26.043]], "sites_fractional": [["Mo", 0.2511, 0.6853, 0.055], ["S", 0.9171, 0.351, 0.9941], ["S", 0.9168, 0.351, 0.1151], ["Mo", 0.417, 0.0183, 0.0555], ["S", 0.085, 0.6853, 0.9951], ["S", 0.0839, 0.6838, 0.1152], ["Mo", 0.2495, 0.1848, 0.0556], ["S", 0.9159, 0.8502, 0.9959], ["S", 0.9165, 0.8512, 0.1157], ["Mo", 0.4169, 0.5176, 0.0553], ["S", 0.0832, 0.1847, 0.9952], ["S", 0.0824, 0.1851, 0.1153], ["Mo", 0.5829, 0.8511, 0.0554], ["S", 0.2511, 0.5184, 0.9949], ["S", 0.2493, 0.5171, 0.1143], ["Mo", 0.5827, 0.3498, 0.0554], ["S", 0.2495, 0.0188, 0.9963], ["S", 0.2487, 0.017, 0.1151], ["Mo", 0.7495, 0.6844, 0.0557], ["S", 0.4163, 0.3506, 0.9953], ["S", 0.416, 0.3503, 0.1155], ["Mo", 0.9164, 0.0177, 0.0554], ["S", 0.5833, 0.6844, 0.9956], ["S", 0.5826, 0.6845, 0.1158], ["Mo", 0.7505, 0.1852, 0.0546], ["S", 0.4173, 0.8521, 0.9952], ["S", 0.417, 0.852, 0.1156], ["Mo", 0.9181, 0.5173, 0.0547], ["S", 0.5826, 0.1842, 0.9949], ["S", 0.5849, 0.1846, 0.1151], ["Mo", 0.0828, 0.8506, 0.0553], ["S", 0.7486, 0.5167, 0.9958], ["S", 0.7524, 0.5174, 0.1143], ["Mo", 0.0828, 0.3514, 0.0548], ["S", 0.7494, 0.0171, 0.9953], ["S", 0.7499, 0.0187, 0.1152], ["O", 0.2768, 0.9064, 0.7142], ["Pr", 0.2379, 0.8081, 0.6236], ["Y", 0.1457, 0.4258, 0.6308], ["O", 0.4613, 0.3736, 0.5319], ["Y", 0.4535, 0.3769, 0.6173], ["Y", 0.4036, 0.5766, 0.8114], ["O", 0.1961, 0.3878, 0.8312], ["Y", 0.7702, 0.2165, 0.7741], ["O", 0.8804, 0.9798, 0.4855], ["O", 0.2264, 0.9558, 0.4502], ["Y", 0.778, 0.9625, 0.2945], ["O", 0.8997, 0.7068, 0.4457], ["O", 0.4171, 0.4131, 0.7687], ["O", 0.5759, 0.7075, 0.7522], ["O", 0.683, 0.3996, 0.3147], ["Pr", 0.4521, 0.9569, 0.2804], ["O", 0.557, 0.9381, 0.4528], ["Pr", 0.3155, 0.4791, 0.4988], ["O", 0.8928, 0.6767, 0.8908], ["Y", 0.1621, 0.6279, 0.3014], ["Y", 0.8301, 0.0743, 0.6668], ["O", 0.0618, 0.4512, 0.3549], ["Y", 0.4978, 0.7035, 0.6047], ["Y", 0.6697, 0.9036, 0.516], ["O", 0.9673, 0.1737, 0.3243], ["Pr", 0.4866, 0.7563, 0.3884], ["O", 0.0604, 0.8712, 0.6352], ["O", 0.384, 0.3645, 0.3015], ["O", 0.3235, 0.3306, 0.4197], ["O", 0.7503, 0.3632, 0.5985], ["Y", 0.8414, 0.764, 0.3748], ["O", 0.8922, 0.2863, 0.7013], ["O", 0.39, 0.1092, 0.3254], ["O", 0.7324, 0.8885, 0.6077], ["O", 0.0912, 0.7472, 0.8025], ["O", 0.8136, 0.2345, 0.4001], ["O", 0.1448, 0.1078, 0.5357], ["O", 0.0078, 0.1984, 0.6115], ["Y", 0.0383, 0.8528, 0.7267], ["Y", 0.3423, 0.8594, 0.4913], ["O", 0.2962, 0.6132, 0.2315], ["O", 0.5274, 0.0821, 0.7743], ["O", 0.74, 0.9033, 0.3738], ["O", 0.0447, 0.5627, 0.635], ["Y", 0.1949, 0.933, 0.366], ["O", 0.3343, 0.4883, 0.5887], ["O", 0.3869, 0.7656, 0.7961], ["O", 0.8761, 0.7846, 0.7947], ["O", 0.5825, 0.6956, 0.8659], ["O", 0.0004, 0.7161, 0.3331], ["O", 0.9342, 0.0113, 0.8866], ["O", 0.2558, 0.938, 0.8848], ["Pr", 0.1735, 0.2324, 0.7579], ["Y", 0.1438, 0.0965, 0.6237], ["Y", 0.8386, 0.5905, 0.2731], ["O", 0.3519, 0.6944, 0.6626], ["O", 0.9278, 0.1473, 0.8015], ["Y", 0.044, 0.8922, 0.8534], ["Y", 0.0235, 0.866, 0.4997], ["O", 0.6152, 0.4851, 0.2226], ["Y", 0.8233, 0.7503, 0.6241], ["O", 0.37, 0.1286, 0.6214], ["O", 0.8506, 0.677, 0.5517], ["Y", 0.6679, 0.195, 0.4617], ["O", 0.073, 0.296, 0.4487], ["Y", 0.3168, 0.9143, 0.8025], ["Y", 0.3468, 0.1858, 0.4838], ["Y", 0.493, 0.2718, 0.2657], ["Y", 0.9019, 0.5558, 0.821], ["O", 0.5593, 0.3063, 0.4406], ["Y", 0.5153, 0.3867, 0.3752], ["Y", 0.0054, 0.263, 0.8675], ["O", 0.4518, 0.8642, 0.5654], ["O", 0.5822, 0.3532, 0.6815], ["Y", 0.984, 0.1921, 0.5286], ["Y", 0.6223, 0.538, 0.7284], ["O", 0.995, 0.0254, 0.698], ["Pr", 0.0263, 0.4799, 0.4383], ["O", 0.1382, 0.7568, 0.5367], ["Y", 0.914, 0.0911, 0.4074], ["O", 0.7664, 0.4255, 0.762], ["O", 0.0263, 0.9799, 0.3807], ["O", 0.2541, 0.2971, 0.6694], ["O", 0.7529, 0.1321, 0.5329], ["O", 0.956, 0.4869, 0.2623], ["Y", 0.4568, 0.1327, 0.7012], ["Pr", 0.4872, 0.6007, 0.2674], ["O", 0.3144, 0.8187, 0.35], ["O", 0.2856, 0.6462, 0.4529], ["Pr", 0.7479, 0.8861, 0.806], ["Y", 0.8504, 0.3001, 0.3175], ["Y", 0.584, 0.1353, 0.5848], ["Y", 0.1952, 0.3451, 0.3549], ["O", 0.8256, 0.4222, 0.4867], ["O", 0.5982, 0.5954, 0.6444], ["O", 0.5732, 0.0467, 0.662], ["O", 0.3339, 0.5638, 0.3347], ["O", 0.6155, 0.6011, 0.4013], ["O", 0.8512, 0.6547, 0.6946], ["O", 0.5504, 0.819, 0.2959], ["Y", 0.4896, 0.8475, 0.722], ["Y", 0.8292, 0.4404, 0.6762], ["O", 0.4687, 0.0956, 0.513], ["Y", 0.9439, 0.5269, 0.5571], ["O", 0.423, 0.0991, 0.2097], ["O", 0.7127, 0.9972, 0.7386], ["O", 0.2122, 0.8205, 0.2451], ["O", 0.084, 0.4295, 0.5418], ["O", 0.7615, 0.7449, 0.2867], ["O", 0.6961, 0.1089, 0.2769], ["O", 0.5516, 0.6726, 0.5173], ["O", 0.8863, 0.3585, 0.8466], ["Pr", 0.68, 0.5416, 0.4869], ["O", 0.1717, 0.0332, 0.7895], ["H", 0.2426, 0.5873, 0.2003], ["H", 0.6242, 0.4962, 0.186], ["H", 0.1968, 0.7856, 0.2104], ["H", 0.3254, 0.026, 0.209], ["H", 0.6347, 0.6656, 0.887], ["H", 0.8873, 0.9634, 0.9178], ["H", 0.3185, 0.0234, 0.9025], ["H", 0.9063, 0.645, 0.9236]]}, "definitions": "The barrier for holes is the channel's valence edge less the insulator's, and that for electrons is the insulator's conduction edge less the channel's. By our own rule, the glass's valence edge passes over one filled level for every 20 anions, which in oxides usually puts it 0.2 to 0.7 eV under the highest, and with nitrogen can put it further. Its conduction edge passes over up to as many empty levels that are spread over fewer than ten atoms.", "run_times": ["r²SCAN and HSE06 on the channel in our DFT code, 2 runs (3 to 12 atoms): 8 to 30 s each on 16 vCPUs (AMD EPYC, Intel Xeon).", "melt, quench and vibrations of the glass with PET-MAD, 6 runs (100 atoms): 2,038 to 2,684 s each on 4 vCPUs (AMD EPYC).", "r²SCAN relaxation of the glass in our DFT code, 6 runs (100 atoms): 202 to 702 s each on 16 vCPUs (AMD EPYC).", "levels of the glass in our DFT code, once with HSE06 and twice with dielectric-dependent PBE0, 6 runs (100 atoms): 234 to 413 s each on 16 vCPUs (AMD EPYC, Intel Xeon).", "melt and quench of the film with PET-MAD, 16 runs (122 atoms): 1,255 to 2,001 s each on 4 vCPUs (AMD EPYC).", "relaxation of the sheet on the film with PET-MAD and D3, 16 runs (158 atoms): 314 to 650 s each on 4 vCPUs (AMD EPYC, Intel Xeon).", "r²SCAN+rVV10 relaxation of the stack in our DFT code, 15 runs (158 atoms): 95 to 262 s each on 16 vCPUs (AMD EPYC, Intel Xeon).", "r²SCAN+rVV10 relaxation of the stack in our DFT code, with no result as it stopped with an error, 2 runs: 25 to 27 s each on 16 vCPUs (AMD EPYC)."]}